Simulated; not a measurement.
{"formula": "Ca2AuSi3", "space_group": "Fmmm", "property": "relaxed structure and formation energy", "method": {"name": "r²SCAN", "program": "our DFT code", "known_error": "On alloys and other crystals with few anions or none in our tests, it missed measured formation enthalpies by 0.05 eV per atom and volumes by 1.5% on average. Its competing phases and elements may have used one too. Put on one zero, their energies agreed within 0.13 meV per atom in nine of ten, but about one magnetic run in fifty ended in another state."}, "notes": ["A learned potential took the relaxation's first steps, and DFT finished it. No distortion of lower symmetry was looked for, except any that an order of spins or orbitals brings, so the crystal may be unstable against one.", "The values with spin–orbit coupling rest on a further run, with no atom moved. All the others leave it out. In our tests on six compounds, our DFT code and VASP differed by 0.01 eV per atom on average in the coupling's effect on the formation energy.", "The hull is built from a list of measured and predicted phases of these elements, in the same method. Most of those were relaxed by a learned potential and then loosely by DFT, which in a few left the potential's cell as it was.", "In our tests the cohesive energies of 22 transition metals missed by 0.4 eV per atom on average, and a compound carries its elements' errors in proportion.", "The states at the Fermi level are averaged over about 0.1 eV.", "A label such as Ca1 counts that element's sites, in the structure's order.", "The formation energy is relative to fcc Ca, fcc Au and diamond Si."], "structure": {"cell": {"a": 8.216, "b": 8.71, "c": 14.238}, "sites": [["Ca", "8f", 0.25, 0.25, 0.25], ["Ca", "8h", 0, 0.2488, 0], ["Au", "8i", 0, 0, 0.3335], ["Si", "8i", 0, 0, 0.1635], ["Si", "16n", 0.2457, 0, 0.0816]], "relaxed_in": "r²SCAN", "before_relaxation": {"source": "a calculated one from the Open Quantum Materials Database", "space_group": "Fmmm", "cell": {"a": 8.26, "b": 8.697, "c": 14.313}, "sites": [["Ca", "8f", 0.25, 0.25, 0.25], ["Ca", "8h", 0, 0.248, 0], ["Au", "8i", 0, 0, 0.3334], ["Si", "8i", 0, 0, 0.1629], ["Si", "16n", 0.2452, 0, 0.0814]]}}, "values": {"formation_energy_eV_per_atom": -0.688, "energy_above_hull_meV_per_atom": 0, "cohesive_energy_eV_per_atom": 4.29, "band_gap_eV": 0.0, "states_at_fermi_level_per_eV_per_atom": 0.12, "unenhanced_sommerfeld_coefficient_mJ_per_K2_per_mol_of_atoms": 0.28, "density_g_per_cm3": 4.71, "volume_Å3_per_atom": 21.23, "magnetic_order": "none", "formation_energy_with_spin_orbit_eV_per_atom": -0.702, "band_gap_with_spin_orbit_eV": 0.0, "states_at_fermi_level_with_spin_orbit_per_eV_per_atom": 0.13, "dimensions_of_bonding": 3, "is_polar": false, "nearest_neighbours_Å": {"Si–Si": 2.32, "Au–Si": 2.41, "Ca–Si": 3.18, "Ca–Au": 3.22}, "neighbours": {"Ca1": "4 Au at 3.22 Å and 8 Si at 3.24 Å", "Ca2": "10 Si (6 at 3.18 and 4 at 3.24 Å) and 2 Au at 3.23 Å", "Au": "3 Si (2 at 2.41 and 1 at 2.42 Å) and 6 Ca (4 at 3.22 and 2 at 3.23 Å)", "Si1": "2 Si at 2.33 Å, 1 Au at 2.42 Å and 6 Ca (2 at 3.18 and 4 at 3.24 Å)", "Si2": "2 Si at 2.32 and 2.33 Å, 1 Au at 2.41 Å and 6 Ca (2 at 3.18 and 4 at 3.24 Å)"}, "lowest_mixture_of_other_formulas": [{"formula": "Ca3Au2Si4", "space_group": "C2/m", "share_of_atoms": 0.75, "formation_energy_eV_per_atom": -0.673, "structure_is_from": "Alexandria"}, {"formula": "CaSi2", "space_group": "R-3m", "share_of_atoms": 0.25, "formation_energy_eV_per_atom": -0.431, "structure_is_from": "the Materials Project"}], "energy_above_that_mixture_meV_per_atom": -75}, "notes_on_the_results": {"notes": ["Learned potentials relaxed some other structures of this formula and put them higher, and DFT didn't calculate them. The nearest is in space group P-6m2, and is estimated to lie about 155 meV per atom higher.", "The relaxed crystal is itself among the listed phases, one built by analogy with a form of Ca₂AgSi₃.", "No moments survive from a start with parallel spins.", "Its electrons could fill whole bands, but these overlap the next by at least 1.40 eV."]}, "run_times": {"relaxation_and_ground_state": ["The learned potential PET-MAD, first guess at the structure, which DFT may not use (12 atoms): 13 s on 4 vCPUs (Intel Xeon).", "Our DFT code, r²SCAN single point, 3 runs (12 atoms): from 13 s (36 k-points, spin-polarised) to 32 s (147 k-points, spin-polarised, light settings) on 4 vCPUs (AMD EPYC), summing to 58 s.", "Our DFT code, r²SCAN single point (12 atoms, 360 k-points): 11 s on 16 vCPUs (AMD EPYC).", "Our DFT code, r²SCAN relaxation (12 atoms, 189 k-points, 5 steps): 13 s on 16 vCPUs (AMD EPYC).", "Our DFT code, r²SCAN single point with band energies (12 atoms, 192 k-points, bands at 160 k-points): 14 s on 16 vCPUs (AMD EPYC).", "Our DFT code, r²SCAN single point with density of states (12 atoms, 75 k-points, 600-point k-mesh for the density of states): 13 s on 16 vCPUs (AMD EPYC).", "Our DFT code, r²SCAN+SOC single point with density of states (12 atoms, 75 k-points, 600-point k-mesh for the density of states): 28 s on 16 vCPUs (AMD EPYC).", "Together these used 26 vCPU-minutes."]}}